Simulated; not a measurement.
{"formula": "PtSeS", "space_group": "P3m1", "property": "Pockels effect", "method": {"name": "r²SCAN perturbation theory for χ⁽²⁾, the Raman tensors and the Born charges, and r²SCAN+rVV10 finite displacements for the vibrations at Γ, in a clamped cell at 0 K and at low optical frequency", "program": "The DFT code, with our own scripts for combining those by Veithen, Gonze and Ghosez's formula", "known_error": "The error of these figures isn't known, since our tests against measurement counted no such run."}, "notes": ["The values leave out spin–orbit coupling."], "caution": "The crystal's structure or ground state is in some doubt; see the notes after the results.", "structure": {"cell": {"a": 3.641, "c": 5.179}, "sites": [["Pt", "1a", 0, 0, 0], ["Se", "1b", "1/3", "2/3", 0.256], ["S", "1c", "2/3", "1/3", 0.7678]], "relaxed_in": "r²SCAN+rVV10", "starting_structure": "a calculated one from the Materials Project"}, "values": {"largest_r_pm_per_V": null, "largest_n3r_pm_per_V": null, "largest_n3r_over_the_permittivity_along_the_field_pm_per_V": null}, "ground_state": {"method": "r²SCAN+rVV10", "program": "dft", "energy_above_hull_meV_per_atom": 11, "magnetic_order": "none"}, "notes_on_the_results": {"notes": ["This run failed a check, so its figures are only in these notes, as calculated, and aren't given as values. In r²SCAN+rVV10 the gap is only 0.24 eV, under our limit of 0.3 eV, below which a response of third order may be far off. In r²SCAN+rVV10 the least direct gap is only 0.70 eV, just under our limit of 0.7 eV, below which a response of third order depends strongly on the gap, and may not be converged.", "The electrons' response keeps r²SCAN's own gap, which is about 0.4 eV on its k-mesh, though a mesh can miss the band edges. The cell is clamped, as above its acoustic resonances, so the part that a piezoelectric strain adds is left out.", "r in pm/V, with its electrons' and its ions' parts in brackets, and x along a and z along c: r₃₃ = −7.57 (−6.50, −1.07), r₅₁ = −2.32 (−1.19, −1.13), r₁₃ = −1.09 (−0.76, −0.32), r₂₂ = −0.79 (−0.32, −0.48), and symmetry gives the rest.", "The largest coefficient for any polarisation of the light and direction of the field is 7.57 pm/V, for light polarised along c and a field along c. The clamped permittivity along that field is 13.8.", "Of that coefficient, taken as positive, the electrons give +6.50 pm/V and the ions +1.07. The ions' largest parts come from the vibrations at 230 cm⁻¹ (+0.74 pm/V, with its kinetic energy 74% on Se and 24% on Pt) and 317 cm⁻¹ (+0.33 pm/V, with 88% on S and 12% on Pt).", "The electrons' refractive index n at low frequency is 4.626 for light polarised across c and 3.695 along it. A field E changes the refractive index n by −n³rE/2.", "The product n³r reaches 382 pm/V, for about the same light and field as r.", "The ratio of n³r to the clamped permittivity along the field reaches 27.8 pm/V, for about the same light and field as r.", "The remaining notes are on the crystal's structure and ground state.", "In r²SCAN+rVV10, a gap as narrow as this crystal's is often half the real one, or less."]}, "run_times": {"this_property": ["r²SCAN DFPT Raman tensors and χ⁽²⁾ with their ground state (3 atoms, 245 k-points, 968-point k-mesh for the density and further k-points of its own for the field's response): 2.3 min on 16 vCPUs (AMD EPYC).", "r²SCAN+rVV10 finite-difference Γ-point phonons with their ground state (3 atoms, 700 k-points): 20 s on 16 vCPUs (AMD EPYC).", "r²SCAN DFPT permittivity and Born charges with their ground state (3 atoms, 700 k-points, further k-points of its own for the field's response): 63 s on 4 vCPUs (AMD EPYC).", "Together these used 46 vCPU-minutes."]}}